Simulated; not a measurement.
{"fragment": "CCHCCHCO", "formula": "C5H2O", "face": "Ir(111)", "about": "Part of a network of reactions for the thermal atomic layer deposition of Ir on itself. The slab was cut from the crystal at rev-vdW-DF2's lattice (a = 3.859 Å), and is 11.1 Å thick, with its lowest 67% of atoms held. In rev-vdW-DF2's tests of this slab with Cl, CO and an adatom, a finer k-mesh than the energies' moved an energy of adsorption by up to 0.02 eV (1.0%), a wider cell (where the site was the same) by 0.05 eV (2.3%), and more held layers by 0.06 eV (2.9%), where the percentages are of those energies' mean size.", "method": "Plane-wave PAW DFT. rev-vdW-DF2 made the structures and vibrations, from starts that learned potentials proposed, and r²SCAN+rVV10, optB88-vdW and RPBE are single points on those structures. optB88-vdW is close kin to rev-vdW-DF2, so their agreement shows little, and RPBE has no dispersion, so it binds large fragments too weakly. A star marks what is adsorbed. Each fragment is alone in its cell on a clean face, where a film that grows is crowded and rough. Energies are electronic, with no zero-point energy unless they say so. The slab is Ir96, with its lowest 64 atoms held, in a cell of 1.03 nm² by 27.5 Å, with a dipole correction. Its k-mesh is 2×2 shifted for structures and 3×3 shifted for energies, which are extrapolated from a Gaussian smearing of 0.2 eV. Each energy had a search for lower electronic states. rev-vdW-DF2's also tested for a magnet, and the other methods have spin only where it found one. Free molecules and solids were relaxed in rev-vdW-DF2 too, in cells and meshes of their own, and each method has one cutoff for them and the slab. Atoms count as bonded within 1.22 times the sum of their covalent radii plus 0.1 Å, and hollows of different stacking aren't told apart. Wavenumbers are with the slab held still, so by the reduced mass the stretch of a bond to one of its atoms is too low, by up to about half where that atom is much the lighter.", "search": "The learned potential PET-MAD relaxed 112 starts, which were made by docking it at random sites. It then tried 96 changes to the lowest. Another learned potential relaxed 144 more starts. DFT relaxed 4 of the proposed structures.", "known_errors": ["Against 9 binding energies of H, O and small molecules on Ru, Rh and Ir, derived from measurements, the mean absolute error was 0.33 eV (29% of the mean size) in rev-vdW-DF2, 0.49 (43%) in r²SCAN+rVV10, 0.33 (29%) in optB88-vdW and 0.29 (25%) in RPBE. In rev-vdW-DF2, all of them were too strong. RPBE's error is mostly that of NH₃ and two alkanes, which it binds too weakly or not at all. In rev-vdW-DF2, 7 differences between them of over 0.2 eV (0.61 on average) were 25% off, and 100% had the right sign. So rev-vdW-DF2 missed our pass mark (0.2 eV and 25%, with differences under 50% off and 85% right in sign). Trends between faces are barely tested. No measured case had a halogen, a precursor or a large ligand, or was on Mo or a compound.", "A random 75 early fragments were searched again, about three times as hard and from another seed. In rev-vdW-DF2 that found a state over 0.1 eV lower (3% of a mean formation energy) in 6 of them, by at most 0.8 eV. The larger ones among them had had about 50 to 65 starts on PET-MAD, where later ones have 112."], "first_starts_that_became_something_else_on_PET-MAD": {"cyclo[C(O)CCHCCH]*": 2, "cyclo[C(CHCO)CCH]*": 1}, "formation_energy_eV": {"reaction": "5 CH4(g) + H2O(g) → CCHCCHCO* + 10 H2(g)", "rev-vdW-DF2": 5.49, "r²SCAN+rVV10": 6.03, "optB88-vdW": 5.61, "RPBE": 7.36, "range": "1.87 eV, 31% of their mean size (0.54 eV without RPBE)", "signs": "agree"}, "in_rev-vdW-DF2": {"bonded": "C to 3 Ir; C to 1 Ir (×3); C to 2 Ir", "bonds_to_the_slab_Å": {"C1–Ir(s)": [1.97, 2.06, 2.12], "C2–Ir(s)": [2.17], "C4–Ir(s)": [2.03, 2.38], "C5–Ir(s)": [2.18], "C7–Ir(s)": [2.07]}, "own_bonds_Å": {"C1–C2": 1.45, "C2–H3": 1.1, "C2–C4": 1.47, "C4–C5": 1.46, "C5–H6": 1.1, "C5–C7": 1.51, "C7–O8": 1.21}, "bader_charge_e": -0.71, "bader_charges_e": {"C1": -0.37, "C2": -0.06, "H3": 0.08, "C4": -0.17, "C5": -0.09, "H6": 0.07, "C7": 0.88, "O8": -1.05}, "work_function_eV": {"clean": 5.75, "with_it": 5.54}, "d_band_centre_of_the_bonded_atoms_when_clean_eV": -2.13, "largest_move_of_a_slab_atom_Å": 0.19, "wavenumbers_cm-1": "67 176 244 281 350 431 444 472 490 517 563 586 643 852 896 938 1049 1102 1123 1251 1273 1685 2986 3037", "poses_and_their_eV_above_it_on_the_structures_mesh": [["C to 3 Ir; C to 1 Ir (×3); C to 2 Ir", 0.0], ["C to 3 Ir; C to 1 Ir (×3); C to 2 Ir", 0.03], ["C to 3 Ir; C to 1 Ir (×2); C to 2 Ir (×2); O to 1 Ir", 0.06], ["C to 3 Ir; C to 1 Ir (×2); C to 2 Ir (×2); O to 1 Ir", 0.09]], "structure_Å": "C1 0.00 0.00 1.33; C2 0.90 0.86 2.08; H3 1.51 0.47 2.91; C4 1.00 2.26 1.66; C5 2.07 3.15 2.10; H6 2.72 2.83 2.94; C7 1.78 4.63 2.08; O8 1.86 5.37 3.03; Ir(s) 0.08 -1.71 0.19; Ir(s) -1.38 0.62 0.06; Ir(s) 1.56 0.62 0.03; Ir(s) 0.00 2.99 0.06; Ir(s) 2.87 3.00 0.08; Ir(s) 1.44 5.34 0.16"}, "run_times": ["a search for a fragment's poses with the learned potential PET-MAD (104 atoms): 839 s on 16 vCPUs (AMD EPYC).", "relaxations with a learned potential, and not DFT (104 atoms): 26 s on one shared H100.", "rev-vdW-DF2 relaxation of a slab, 5 runs (96 to 104 atoms): 58 to 166 s each on 16 vCPUs (AMD EPYC).", "rev-vdW-DF2 single point on a slab, with a search for lower electronic states, 4 runs (96 to 104 atoms): 30 to 710 s each on 16 vCPUs (AMD EPYC).", "r²SCAN+rVV10 single point on a slab, with a search for lower electronic states, 2 runs (96 to 104 atoms): 206 to 332 s each on 16 vCPUs (AMD EPYC).", "optB88-vdW single point on a slab, with a search for lower electronic states, 2 runs (96 to 104 atoms): 52 to 130 s each on 16 vCPUs (AMD EPYC).", "RPBE single point on a slab, with a search for lower electronic states, 2 runs (96 to 104 atoms): 39 to 89 s each on 16 vCPUs (AMD EPYC).", "rev-vdW-DF2 force constants of an adsorbate by finite differences in the DFT code, 2 runs (104 atoms): 765 to 881 s each on 16 vCPUs (AMD EPYC)."]}